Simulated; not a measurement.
{"formula": "MgCd3O4", "space_group": "Pmmm", "property": "point defect", "of": {"defect": "In on Cd's site", "site": ["Cd", "2t", 0.5, 0.5, 0.2448]}, "method": {"name": "DD-RSH-CAM supercell at one k-point, with the atoms held where r²SCAN left them after a search in PBEsol, and corrected for its size", "program": "VASP 6.6.1, with our DFT code for the band gap and the permittivities, and pydefect 0.10.1 for the correction", "known_error": "Seventeen donors' levels were 0.19 eV from measured ones on average, but the six deeper than 0.1 eV were 0.4 off and the worst 1.7."}, "notes": ["Charges from +1 to −1 were calculated, in a supercell of 80 atoms whose images lie 10.3 Å apart. There, at one mean-value k-point, away from Γ, VASP relaxed eleven defect structures with PBEsol, and then, with r²SCAN, the best at each charge that the defect held. A relaxation stops, often at its first step in the second functional, once it is predicted to gain under 4 meV more in the first or 8 meV in the second, and that gain is counted. One that runs out of steps may have up to 50 meV left. The size correction (after Kumagai and Oba) uses a static permittivity of 17 to 71 by axis. Of two sites it is on the one that is lowest at a charge of +1, by 0.43 eV in PBEsol. Its other charges were started only there, and on another site its levels may differ.", "Only the nearest neighbours are listed, so longer bonds may be left out.", "The remaining notes are on the crystal's structure and ground state.", "The gap of an oxide of Zn, Cd, In or tetravalent Sn in r²SCAN is often half the real one."], "caution": "Some of these results are doubtful; see the notes after them.", "values": {"host_band_gap_eV": 2.08, "stable_charges": [1, 0], "further_charges_may_be_stable": true, "transition_levels": [{"charges": "+1/0", "above_valence_band_eV": 2.08, "below_conduction_band_eV": 0.0, "kind": "shallow donor"}]}, "structure": {"cell": {"a": 3.233, "b": 4.614, "c": 6.56}, "sites": [["Mg", "1a", 0, 0, 0], ["Cd", "1c", 0, 0, 0.5], ["Cd", "2t", 0.5, 0.5, 0.2448], ["O", "1e", 0, 0.5, 0], ["O", "1g", 0, 0.5, 0.5], ["O", "2s", 0.5, 0, 0.2247]], "relaxed_in": "r²SCAN", "starting_structure": "a calculated one from the Open Quantum Materials Database"}, "ground_state": {"method": "r²SCAN", "program": "our DFT code", "energy_above_hull_meV_per_atom": 66, "magnetic_order": "none"}, "notes_on_the_results": {"notes": ["VASP then ran DD-RSH-CAM on two of the defect's structures and on the perfect cell, with the atoms held. Those are the states that were stable in r²SCAN or might become so, and the hybrid hasn't tested any other charge. The valence-band top is the perfect cell's highest level, moved by r²SCAN's step from its k-point to the true top, and the gap of 2.1 eV is DD-RSH-CAM's by our DFT code. DD-RSH-CAM's share of exact exchange falls from 100% at short range to 20% at long range, which is the inverse of the crystal's electronic permittivity, and is half way between at 0.3 Å.", "As the Fermi level rises through the gap, the defect's charge goes from +1 to 0. (+1/0) is shallow: no deeper state of its electron was found, and a hydrogen-like model with a calculated band mass of 0.19 free-electron masses binds it by under 0.01 eV. No negative state was found to be stable in the gap.", "Counting from the valence-band top, the study from r²SCAN's energies, in HSE06's gap of 1.3 eV, has (+1/0) shallow, under 0.01 eV from the conduction-band bottom by a hydrogen-like model.", "At a charge of +1, it has 6 O at 2.15 to 2.20 Å, where Cd had 6 O at 2.28 to 2.33 Å.", "In DD-RSH-CAM some of the charge is in a band at a charge of 0, so that state is left out.", "At a charge of −1 the extra electrons spread widely from each of the search's usual starting structures that settled in PBEsol, whose conduction band lies too low. So four distorted starting structures were relaxed again at a k-point where that band lies 1.06 eV higher. None gave a settled structure with those electrons localised in the gap. A DX centre isn't ruled out.", "These further numbers aren't settled. A state at a charge of 0 isn't counted, since some of the charge is in a band. If it is counted, then by DD-RSH-CAM's own states, at +1 and 0, (+1/0) lies 0.51 eV inside the conduction band. The energy of so spread an electron depends on the cell. At its one k-point, the perfect crystal's lowest empty level lies 0.99 eV above the conduction-band bottom, and the electron gains up to 0.36 eV by exchange with itself.", "A shallow level's depth isn't the hybrid's own, since the model takes its mass and permittivity from the study in r²SCAN. In our tests on nine oxides of Zn, Cd or main-group metals, DD-RSH-CAM's gap was always wider than the measured one, by 0.7 eV on average. So this gap may be too wide, and levels may lie nearer one edge or both than is given.", "Another form of this crystal is 5 meV per atom lower, so this one may be unstable to a distortion that this supercell can't hold."]}, "run_times": {"this_property": ["Our DFT code, r²SCAN DFPT permittivity and Born charges with their ground state (8 atoms, 360 k-points, further k-points of its own for the field's response): 49 s on 16 vCPUs (AMD EPYC).", "Our DFT code, RPA@r²SCAN dielectric matrix at one q-point with its ground state (8 atoms, 4 k-points, 879 empty bands, 150 eV screening cutoff): 6 s on 4 vCPUs (AMD EPYC).", "Our DFT code, DD-RSH-CAM single point (8 atoms, 144 k-points): 59 s on 16 vCPUs (Intel Xeon).", "Our DFT code, DD-RSH-CAM's screened stand-in single point with band energies (8 atoms, 144 k-points, bands at 3 k-points): 2.4 min on 16 vCPUs (Intel Xeon).", "Our DFT code, r²SCAN single point (8 atoms, 96 k-points): 7 s on 4 vCPUs (Intel Xeon).", "Our DFT code, HSE06 single point with band energies (8 atoms, 144 k-points, bands at 3 k-points): 56 s on 16 vCPUs (Intel Xeon).", "Our DFT code, r²SCAN single point with band energies (8 atoms, 250 k-points, bands at 4 k-points): 12 s on 4 vCPUs (Intel Xeon).", "Our DFT code, r²SCAN DFPT Γ-point phonons, permittivity and Born charges with their ground state (8 atoms, 360 k-points, further k-points of its own for the field's response): 77 s on 16 vCPUs (Intel Xeon).", "Our DFT code, r²SCAN DFPT Γ-point phonons with their ground state (8 atoms, 1,540 k-points): 74 s on 16 vCPUs (Intel Xeon).", "pydefect, finite-size charge corrections, 11 runs: 2 to 3 s each on 4 vCPUs (AMD EPYC), summing to 27 s.", "Its runs, timed or not, include those on the perfect crystal, and the semilocal search for the defect's structures."]}}